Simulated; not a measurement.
{"series": "A film of a polar (Pca2₁) fluorite-type crystal (111), 6 cation planes thick, at the polar bulk's lattice, between Ru(0001) electrodes", "what_changes": "the film", "about": "These values are gathered from the members' own records, and the series may have further members that aren't given here. A pair of members is compared in the methods that have both. The methods disagree on it if two put it in opposite orders, each by more than any stated margin, and it's otherwise too close to tell if one is within that margin. Signs are counted likewise. A percentage is null where the mean size is within the margin. Agreement between methods doesn't show that they're right.", "quantities": [{"quantity": "the electron barrier at the top electrode, with the polarisation pointing towards it, with HSE06's band edges, in eV", "methods_and_checks": ["Each is a shorted, periodic stack at 0 K, relaxed in r²SCAN+rVV10 in VASP from one domain, with interfaces that the learned potential PET-MAD proposed. The other methods are single points on that structure. The electrodes are strained onto the film, by amounts and in cells that can differ between members. An alloy is one ordered arrangement. A stack with an electrode of pure Fe, Co or Ni has collinear spin, and any other has no spin, even if it's magnetic. A barrier is the distance from the Fermi level to the film's band edge, extrapolated to its outermost cations along the straight line of the electrostatic potential at its middle's atoms, whose slope is the field. In a polar (001) fluorite that line is fitted with a tail from each face, which falls to 31% a plane, so its field is the one that the middle would have without the faces' distortions. The values with HSE06's edges are r²SCAN+rVV10's, moved by HSE06's shift of the edge in the film's bulk, so for one bulk their changes are r²SCAN+rVV10's own. These ideal interfaces miss our marks against measured ones, which are rough, oxidised and full of defects. Our 52 barriers with HSE06's edges are a mean of 0.6 eV (28%) off, counting three that we couldn't calculate as wholly wrong, and their changes between electrodes 0.47 eV (94%), with 71% of signs right. In GaN the Fermi level always came out too near the valence band, by up to 1.2 eV. In our own tests, HSE06 in the whole stack differed from its edges alone by a mean of 0.15 eV, and by up to 0.7 (25%). An electrode twice as thick moved two stacks' barriers by up to 0.07 eV (3%), and Quantum ESPRESSO matched VASP's PBEsol barriers to a mean of 0.01 eV (under 1%). Faces of nearly the same energy can have very different barriers, and the search can miss a lower one. Between HfO₂, Hf₀.₅Zr₀.₅O₂ and ZrO₂ on one electrode, beyond the usual shift between those films, 30% of the barriers differed by over 0.25 eV (14% of their mean), and the worst by 2.5 eV, which can reverse the change on switching. So such a difference may come from the face that was found, and not from the film or electrode."], "members": [{"member": "HfO₂", "note": "Its cell has 45 Å², with an electrode strained by up to 2%.", "HSE06's edges on r²SCAN+rVV10's line-up": 2.75}, {"member": "Hf₀.₅Zr₀.₅O₂", "note": "Its cell has 45 Å², with an electrode strained by up to 3%.", "HSE06's edges on r²SCAN+rVV10's line-up": 2.45}, {"member": "ZrO₂", "note": "Its cell has 46 Å², with an electrode strained by up to 3%.", "HSE06's edges on r²SCAN+rVV10's line-up": 2.27}]}, {"quantity": "the electron barrier at the top electrode, with the polarisation pointing towards it, in eV", "methods_and_checks": ["Each is a shorted, periodic stack at 0 K, relaxed in r²SCAN+rVV10 in VASP from one domain, with interfaces that the learned potential PET-MAD proposed. The other methods are single points on that structure. The electrodes are strained onto the film, by amounts and in cells that can differ between members. An alloy is one ordered arrangement. A stack with an electrode of pure Fe, Co or Ni has collinear spin, and any other has no spin, even if it's magnetic. A barrier is the distance from the Fermi level to the film's band edge, extrapolated to its outermost cations along the straight line of the electrostatic potential at its middle's atoms, whose slope is the field. In a polar (001) fluorite that line is fitted with a tail from each face, which falls to 31% a plane, so its field is the one that the middle would have without the faces' distortions. These ideal interfaces miss our marks against measured ones, which are rough, oxidised and full of defects. Our 52 barriers with HSE06's edges are a mean of 0.6 eV (28%) off, counting three that we couldn't calculate as wholly wrong, and their changes between electrodes 0.47 eV (94%), with 71% of signs right. In GaN the Fermi level always came out too near the valence band, by up to 1.2 eV. In our own tests, HSE06 in the whole stack differed from its edges alone by a mean of 0.15 eV, and by up to 0.7 (25%). An electrode twice as thick moved two stacks' barriers by up to 0.07 eV (3%), and Quantum ESPRESSO matched VASP's PBEsol barriers to a mean of 0.01 eV (under 1%). Faces of nearly the same energy can have very different barriers, and the search can miss a lower one. Between HfO₂, Hf₀.₅Zr₀.₅O₂ and ZrO₂ on one electrode, beyond the usual shift between those films, 30% of the barriers differed by over 0.25 eV (14% of their mean), and the worst by 2.5 eV, which can reverse the change on switching. So such a difference may come from the face that was found, and not from the film or electrode."], "members": [{"member": "HfO₂", "note": "Its cell has 45 Å², with an electrode strained by up to 2%.", "r²SCAN+rVV10": 2.32, "PBEsol": 2.0, "LDA": 1.93, "RPBE": 2.14, "TASK": 2.84}, {"member": "Hf₀.₅Zr₀.₅O₂", "note": "Its cell has 45 Å², with an electrode strained by up to 3%.", "r²SCAN+rVV10": 2.02, "PBEsol": 1.74, "LDA": 1.68, "RPBE": 1.81, "TASK": 2.4}, {"member": "ZrO₂", "note": "Its cell has 46 Å², with an electrode strained by up to 3%.", "r²SCAN+rVV10": 1.86, "PBEsol": 1.58, "LDA": 1.53, "RPBE": 1.64, "TASK": 2.21}], "agreement": {"margin": 0.05, "all methods": {"on_each_member's_sign": {"agree": 3, "disagree": 0}, "on_each_pair's_order": {"agree": 3, "disagree": 0}}, "PBEsol against r²SCAN+rVV10": {"on_each_member's_sign": {"agree": 3, "disagree": 0}, "on_each_pair's_order": {"agree": 3, "disagree": 0}, "mean_difference": -0.293, "mean_absolute_difference_as_percent_of_the_mean_size": 14.2, "mean_absolute_difference_in_changes_between_members_as_percent_of_their_mean_size": 8.7}, "LDA against r²SCAN+rVV10": {"on_each_member's_sign": {"agree": 3, "disagree": 0}, "on_each_pair's_order": {"agree": 3, "disagree": 0}, "mean_difference": -0.353, "mean_absolute_difference_as_percent_of_the_mean_size": 17.1, "mean_absolute_difference_in_changes_between_members_as_percent_of_their_mean_size": 13.0}, "RPBE against r²SCAN+rVV10": {"on_each_member's_sign": {"agree": 3, "disagree": 0}, "on_each_pair's_order": {"agree": 3, "disagree": 0}, "mean_difference": -0.203, "mean_absolute_difference_as_percent_of_the_mean_size": 9.8, "mean_absolute_difference_in_changes_between_members_as_percent_of_their_mean_size": 8.7}, "TASK against r²SCAN+rVV10": {"on_each_member's_sign": {"agree": 3, "disagree": 0}, "on_each_pair's_order": {"agree": 3, "disagree": 0}, "mean_difference": 0.417, "mean_absolute_difference_as_percent_of_the_mean_size": 20.2, "mean_absolute_difference_in_changes_between_members_as_percent_of_their_mean_size": 37.0}}}, {"quantity": "the electron barrier at the top electrode, with the polarisation pointing away from it, with HSE06's band edges, in eV", "methods_and_checks": ["Each is a shorted, periodic stack at 0 K, relaxed in r²SCAN+rVV10 in VASP from one domain, with interfaces that the learned potential PET-MAD proposed. The other methods are single points on that structure. The electrodes are strained onto the film, by amounts and in cells that can differ between members. An alloy is one ordered arrangement. A stack with an electrode of pure Fe, Co or Ni has collinear spin, and any other has no spin, even if it's magnetic. A barrier is the distance from the Fermi level to the film's band edge, extrapolated to its outermost cations along the straight line of the electrostatic potential at its middle's atoms, whose slope is the field. In a polar (001) fluorite that line is fitted with a tail from each face, which falls to 31% a plane, so its field is the one that the middle would have without the faces' distortions. The values with HSE06's edges are r²SCAN+rVV10's, moved by HSE06's shift of the edge in the film's bulk, so for one bulk their changes are r²SCAN+rVV10's own. These ideal interfaces miss our marks against measured ones, which are rough, oxidised and full of defects. Our 52 barriers with HSE06's edges are a mean of 0.6 eV (28%) off, counting three that we couldn't calculate as wholly wrong, and their changes between electrodes 0.47 eV (94%), with 71% of signs right. In GaN the Fermi level always came out too near the valence band, by up to 1.2 eV. In our own tests, HSE06 in the whole stack differed from its edges alone by a mean of 0.15 eV, and by up to 0.7 (25%). An electrode twice as thick moved two stacks' barriers by up to 0.07 eV (3%), and Quantum ESPRESSO matched VASP's PBEsol barriers to a mean of 0.01 eV (under 1%). Faces of nearly the same energy can have very different barriers, and the search can miss a lower one. Between HfO₂, Hf₀.₅Zr₀.₅O₂ and ZrO₂ on one electrode, beyond the usual shift between those films, 30% of the barriers differed by over 0.25 eV (14% of their mean), and the worst by 2.5 eV, which can reverse the change on switching. So such a difference may come from the face that was found, and not from the film or electrode."], "members": [{"member": "HfO₂", "note": "Its cell has 45 Å², with an electrode strained by up to 2%.", "HSE06's edges on r²SCAN+rVV10's line-up": 2.54}, {"member": "Hf₀.₅Zr₀.₅O₂", "note": "Its cell has 45 Å², with an electrode strained by up to 3%.", "HSE06's edges on r²SCAN+rVV10's line-up": 2.24}, {"member": "ZrO₂", "note": "Its cell has 46 Å², with an electrode strained by up to 3%.", "HSE06's edges on r²SCAN+rVV10's line-up": 2.04}]}, {"quantity": "the electron barrier at the top electrode, with the polarisation pointing away from it, in eV", "methods_and_checks": ["Each is a shorted, periodic stack at 0 K, relaxed in r²SCAN+rVV10 in VASP from one domain, with interfaces that the learned potential PET-MAD proposed. The other methods are single points on that structure. The electrodes are strained onto the film, by amounts and in cells that can differ between members. An alloy is one ordered arrangement. A stack with an electrode of pure Fe, Co or Ni has collinear spin, and any other has no spin, even if it's magnetic. A barrier is the distance from the Fermi level to the film's band edge, extrapolated to its outermost cations along the straight line of the electrostatic potential at its middle's atoms, whose slope is the field. In a polar (001) fluorite that line is fitted with a tail from each face, which falls to 31% a plane, so its field is the one that the middle would have without the faces' distortions. These ideal interfaces miss our marks against measured ones, which are rough, oxidised and full of defects. Our 52 barriers with HSE06's edges are a mean of 0.6 eV (28%) off, counting three that we couldn't calculate as wholly wrong, and their changes between electrodes 0.47 eV (94%), with 71% of signs right. In GaN the Fermi level always came out too near the valence band, by up to 1.2 eV. In our own tests, HSE06 in the whole stack differed from its edges alone by a mean of 0.15 eV, and by up to 0.7 (25%). An electrode twice as thick moved two stacks' barriers by up to 0.07 eV (3%), and Quantum ESPRESSO matched VASP's PBEsol barriers to a mean of 0.01 eV (under 1%). Faces of nearly the same energy can have very different barriers, and the search can miss a lower one. Between HfO₂, Hf₀.₅Zr₀.₅O₂ and ZrO₂ on one electrode, beyond the usual shift between those films, 30% of the barriers differed by over 0.25 eV (14% of their mean), and the worst by 2.5 eV, which can reverse the change on switching. So such a difference may come from the face that was found, and not from the film or electrode."], "members": [{"member": "HfO₂", "note": "Its cell has 45 Å², with an electrode strained by up to 2%.", "r²SCAN+rVV10": 2.12, "PBEsol": 1.82, "LDA": 1.75, "RPBE": 1.96, "TASK": 2.61}, {"member": "Hf₀.₅Zr₀.₅O₂", "note": "Its cell has 45 Å², with an electrode strained by up to 3%.", "r²SCAN+rVV10": 1.82, "PBEsol": 1.56, "LDA": 1.5, "RPBE": 1.62, "TASK": 2.18}, {"member": "ZrO₂", "note": "Its cell has 46 Å², with an electrode strained by up to 3%.", "r²SCAN+rVV10": 1.63, "PBEsol": 1.38, "LDA": 1.34, "RPBE": 1.44, "TASK": 1.96}], "agreement": {"margin": 0.05, "all methods": {"on_each_member's_sign": {"agree": 3, "disagree": 0}, "on_each_pair's_order": {"agree": 3, "disagree": 0}}, "PBEsol against r²SCAN+rVV10": {"on_each_member's_sign": {"agree": 3, "disagree": 0}, "on_each_pair's_order": {"agree": 3, "disagree": 0}, "mean_difference": -0.27, "mean_absolute_difference_as_percent_of_the_mean_size": 14.5, "mean_absolute_difference_in_changes_between_members_as_percent_of_their_mean_size": 10.2}, "LDA against r²SCAN+rVV10": {"on_each_member's_sign": {"agree": 3, "disagree": 0}, "on_each_pair's_order": {"agree": 3, "disagree": 0}, "mean_difference": -0.327, "mean_absolute_difference_as_percent_of_the_mean_size": 17.6, "mean_absolute_difference_in_changes_between_members_as_percent_of_their_mean_size": 16.3}, "RPBE against r²SCAN+rVV10": {"on_each_member's_sign": {"agree": 3, "disagree": 0}, "on_each_pair's_order": {"agree": 3, "disagree": 0}, "mean_difference": -0.183, "mean_absolute_difference_as_percent_of_the_mean_size": 9.9, "mean_absolute_difference_in_changes_between_members_as_percent_of_their_mean_size": 8.2}, "TASK against r²SCAN+rVV10": {"on_each_member's_sign": {"agree": 3, "disagree": 0}, "on_each_pair's_order": {"agree": 3, "disagree": 0}, "mean_difference": 0.393, "mean_absolute_difference_as_percent_of_the_mean_size": 21.2, "mean_absolute_difference_in_changes_between_members_as_percent_of_their_mean_size": 32.7}}}, {"quantity": "the upward polarisation in the film's middle, as a share of the bulk's at the same strain, after relaxing from the upward state", "methods_and_checks": ["Each is a shorted, periodic stack at 0 K, relaxed in r²SCAN+rVV10 in VASP from one domain, with interfaces that the learned potential PET-MAD proposed. The other methods are single points on that structure. The electrodes are strained onto the film, by amounts and in cells that can differ between members. An alloy is one ordered arrangement. A stack with an electrode of pure Fe, Co or Ni has collinear spin, and any other has no spin, even if it's magnetic. The barriers' changes on switching also miss our mark. Eight are a mean of 0.7 eV (130%) from measured ones, which is worse than guessing no change. SrRuO₃'s screening length on BaTiO₃ is 2.1 and 3.4 times two measured ones. An electrode twice as thick moved two stacks' changes by 0.05 eV (14 and 10%). Faces of nearly the same energy can have very different barriers, and the search can miss a lower one. Between HfO₂, Hf₀.₅Zr₀.₅O₂ and ZrO₂ on one electrode, beyond the usual shift between those films, 30% of the barriers differed by over 0.25 eV (14% of their mean), and the worst by 2.5 eV, which can reverse the change on switching. So such a difference may come from the face that was found, and not from the film or electrode."], "members": [{"member": "HfO₂", "note": "Its cell has 45 Å², with an electrode strained by up to 2%.", "r²SCAN+rVV10": 1.08}, {"member": "Hf₀.₅Zr₀.₅O₂", "note": "Its cell has 45 Å², with an electrode strained by up to 3%.", "r²SCAN+rVV10": 1.09}, {"member": "ZrO₂", "note": "Its cell has 46 Å², with an electrode strained by up to 3%.", "r²SCAN+rVV10": 1.12}]}, {"quantity": "the top electrode's electron barrier with the polarisation pointing away from it, less that with it pointing towards it, in eV", "methods_and_checks": ["Each is a shorted, periodic stack at 0 K, relaxed in r²SCAN+rVV10 in VASP from one domain, with interfaces that the learned potential PET-MAD proposed. The other methods are single points on that structure. The electrodes are strained onto the film, by amounts and in cells that can differ between members. An alloy is one ordered arrangement. A stack with an electrode of pure Fe, Co or Ni has collinear spin, and any other has no spin, even if it's magnetic. A barrier is the distance from the Fermi level to the film's band edge, extrapolated to its outermost cations along the straight line of the electrostatic potential at its middle's atoms, whose slope is the field. In a polar (001) fluorite that line is fitted with a tail from each face, which falls to 31% a plane, so its field is the one that the middle would have without the faces' distortions. A cubic electrode on a perovskite starts from one registry in both polarities, and otherwise each polarity has its own lowest interfaces. A change in their bonding can outweigh the imperfect screening, and reverse the sign. The barriers' changes on switching also miss our mark. Eight are a mean of 0.7 eV (130%) from measured ones, which is worse than guessing no change. SrRuO₃'s screening length on BaTiO₃ is 2.1 and 3.4 times two measured ones. An electrode twice as thick moved two stacks' changes by 0.05 eV (14 and 10%). Faces of nearly the same energy can have very different barriers, and the search can miss a lower one. Between HfO₂, Hf₀.₅Zr₀.₅O₂ and ZrO₂ on one electrode, beyond the usual shift between those films, 30% of the barriers differed by over 0.25 eV (14% of their mean), and the worst by 2.5 eV, which can reverse the change on switching. So such a difference may come from the face that was found, and not from the film or electrode."], "members": [{"member": "HfO₂", "note": "Its cell has 45 Å², with an electrode strained by up to 2%.", "r²SCAN+rVV10": -0.21, "PBEsol": -0.18, "LDA": -0.18, "RPBE": -0.19, "TASK": -0.22}, {"member": "Hf₀.₅Zr₀.₅O₂", "note": "Its cell has 45 Å², with an electrode strained by up to 3%.", "r²SCAN+rVV10": -0.21, "PBEsol": -0.19, "LDA": -0.18, "RPBE": -0.19, "TASK": -0.22}, {"member": "ZrO₂", "note": "Its cell has 46 Å², with an electrode strained by up to 3%.", "r²SCAN+rVV10": -0.23, "PBEsol": -0.19, "LDA": -0.2, "RPBE": -0.2, "TASK": -0.24}], "agreement": {"margin": 0.05, "all methods": {"on_each_member's_sign": {"agree": 3, "disagree": 0}, "on_each_pair's_order": {"agree": 0, "disagree": 0, "too_close_to_tell": 3}}, "PBEsol against r²SCAN+rVV10": {"on_each_member's_sign": {"agree": 3, "disagree": 0}, "on_each_pair's_order": {"agree": 0, "disagree": 0, "too_close_to_tell": 3}, "mean_difference": 0.03, "mean_absolute_difference_as_percent_of_the_mean_size": 13.8, "mean_absolute_difference_in_changes_between_members_as_percent_of_their_mean_size": null}, "LDA against r²SCAN+rVV10": {"on_each_member's_sign": {"agree": 3, "disagree": 0}, "on_each_pair's_order": {"agree": 0, "disagree": 0, "too_close_to_tell": 3}, "mean_difference": 0.03, "mean_absolute_difference_as_percent_of_the_mean_size": 13.8, "mean_absolute_difference_in_changes_between_members_as_percent_of_their_mean_size": null}, "RPBE against r²SCAN+rVV10": {"on_each_member's_sign": {"agree": 3, "disagree": 0}, "on_each_pair's_order": {"agree": 0, "disagree": 0, "too_close_to_tell": 3}, "mean_difference": 0.0233, "mean_absolute_difference_as_percent_of_the_mean_size": 10.8, "mean_absolute_difference_in_changes_between_members_as_percent_of_their_mean_size": null}, "TASK against r²SCAN+rVV10": {"on_each_member's_sign": {"agree": 3, "disagree": 0}, "on_each_pair's_order": {"agree": 0, "disagree": 0, "too_close_to_tell": 3}, "mean_difference": -0.01, "mean_absolute_difference_as_percent_of_the_mean_size": 4.6, "mean_absolute_difference_in_changes_between_members_as_percent_of_their_mean_size": null}}}, {"quantity": "the top electrode's effective screening length, in Å", "methods_and_checks": ["Each is a shorted, periodic stack at 0 K, relaxed in r²SCAN+rVV10 in VASP from one domain, with interfaces that the learned potential PET-MAD proposed. The other methods are single points on that structure. The electrodes are strained onto the film, by amounts and in cells that can differ between members. An alloy is one ordered arrangement. A stack with an electrode of pure Fe, Co or Ni has collinear spin, and any other has no spin, even if it's magnetic. A barrier is the distance from the Fermi level to the film's band edge, extrapolated to its outermost cations along the straight line of the electrostatic potential at its middle's atoms, whose slope is the field. In a polar (001) fluorite that line is fitted with a tail from each face, which falls to 31% a plane, so its field is the one that the middle would have without the faces' distortions. The effective screening length is ε₀ times the barrier's change on switching, over the displacement field's. A cubic electrode on a perovskite starts from one registry in both polarities, and otherwise each polarity has its own lowest interfaces. A change in their bonding can outweigh the imperfect screening, and reverse the sign. The barriers' changes on switching also miss our mark. Eight are a mean of 0.7 eV (130%) from measured ones, which is worse than guessing no change. SrRuO₃'s screening length on BaTiO₃ is 2.1 and 3.4 times two measured ones. An electrode twice as thick moved two stacks' changes by 0.05 eV (14 and 10%). Faces of nearly the same energy can have very different barriers, and the search can miss a lower one. Between HfO₂, Hf₀.₅Zr₀.₅O₂ and ZrO₂ on one electrode, beyond the usual shift between those films, 30% of the barriers differed by over 0.25 eV (14% of their mean), and the worst by 2.5 eV, which can reverse the change on switching. So such a difference may come from the face that was found, and not from the film or electrode."], "members": [{"member": "HfO₂", "note": "Its cell has 45 Å², with an electrode strained by up to 2%.", "r²SCAN+rVV10": -0.026}, {"member": "Hf₀.₅Zr₀.₅O₂", "note": "Its cell has 45 Å², with an electrode strained by up to 3%.", "r²SCAN+rVV10": -0.026}, {"member": "ZrO₂", "note": "Its cell has 46 Å², with an electrode strained by up to 3%.", "r²SCAN+rVV10": -0.028}]}, {"quantity": "the field along the polarisation, in MV/cm", "methods_and_checks": ["Each is a shorted, periodic stack at 0 K, relaxed in r²SCAN+rVV10 in VASP from one domain, with interfaces that the learned potential PET-MAD proposed. The other methods are single points on that structure. The electrodes are strained onto the film, by amounts and in cells that can differ between members. An alloy is one ordered arrangement. A stack with an electrode of pure Fe, Co or Ni has collinear spin, and any other has no spin, even if it's magnetic. A barrier is the distance from the Fermi level to the film's band edge, extrapolated to its outermost cations along the straight line of the electrostatic potential at its middle's atoms, whose slope is the field. In a polar (001) fluorite that line is fitted with a tail from each face, which falls to 31% a plane, so its field is the one that the middle would have without the faces' distortions. A cubic electrode on a perovskite starts from one registry in both polarities, and otherwise each polarity has its own lowest interfaces. A change in their bonding can outweigh the imperfect screening, and reverse the sign. The barriers' changes on switching also miss our mark. Eight are a mean of 0.7 eV (130%) from measured ones, which is worse than guessing no change. SrRuO₃'s screening length on BaTiO₃ is 2.1 and 3.4 times two measured ones. An electrode twice as thick moved two stacks' changes by 0.05 eV (14 and 10%). Faces of nearly the same energy can have very different barriers, and the search can miss a lower one. Between HfO₂, Hf₀.₅Zr₀.₅O₂ and ZrO₂ on one electrode, beyond the usual shift between those films, 30% of the barriers differed by over 0.25 eV (14% of their mean), and the worst by 2.5 eV, which can reverse the change on switching. So such a difference may come from the face that was found, and not from the film or electrode."], "members": [{"member": "HfO₂", "note": "Its cell has 45 Å², with an electrode strained by up to 2%.", "r²SCAN+rVV10": 1.41, "PBEsol": 1.23, "LDA": 1.22, "RPBE": 1.27, "TASK": 1.53}, {"member": "Hf₀.₅Zr₀.₅O₂", "note": "Its cell has 45 Å², with an electrode strained by up to 3%.", "r²SCAN+rVV10": 1.41, "PBEsol": 1.27, "LDA": 1.24, "RPBE": 1.26, "TASK": 1.5}, {"member": "ZrO₂", "note": "Its cell has 46 Å², with an electrode strained by up to 3%.", "r²SCAN+rVV10": 1.54, "PBEsol": 1.31, "LDA": 1.34, "RPBE": 1.35, "TASK": 1.64}], "agreement": {"margin": 0.3, "all methods": {"on_each_member's_sign": {"agree": 3, "disagree": 0}, "on_each_pair's_order": {"agree": 0, "disagree": 0, "too_close_to_tell": 3}}, "PBEsol against r²SCAN+rVV10": {"on_each_member's_sign": {"agree": 3, "disagree": 0}, "on_each_pair's_order": {"agree": 0, "disagree": 0, "too_close_to_tell": 3}, "mean_difference": -0.183, "mean_absolute_difference_as_percent_of_the_mean_size": 12.6, "mean_absolute_difference_in_changes_between_members_as_percent_of_their_mean_size": null}, "LDA against r²SCAN+rVV10": {"on_each_member's_sign": {"agree": 3, "disagree": 0}, "on_each_pair's_order": {"agree": 0, "disagree": 0, "too_close_to_tell": 3}, "mean_difference": -0.187, "mean_absolute_difference_as_percent_of_the_mean_size": 12.8, "mean_absolute_difference_in_changes_between_members_as_percent_of_their_mean_size": null}, "RPBE against r²SCAN+rVV10": {"on_each_member's_sign": {"agree": 3, "disagree": 0}, "on_each_pair's_order": {"agree": 0, "disagree": 0, "too_close_to_tell": 3}, "mean_difference": -0.16, "mean_absolute_difference_as_percent_of_the_mean_size": 11.0, "mean_absolute_difference_in_changes_between_members_as_percent_of_their_mean_size": null}, "TASK against r²SCAN+rVV10": {"on_each_member's_sign": {"agree": 3, "disagree": 0}, "on_each_pair's_order": {"agree": 0, "disagree": 0, "too_close_to_tell": 3}, "mean_difference": 0.103, "mean_absolute_difference_as_percent_of_the_mean_size": 7.1, "mean_absolute_difference_in_changes_between_members_as_percent_of_their_mean_size": null}}}]}